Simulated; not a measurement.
{"formula": "Li2O", "space_group": "Pnma", "property": "core-level shift in X-ray photoemission", "of": {"line": "O 1s", "reference": "IrO₂, in space group 136"}, "method": {"name": "r²SCAN without spin–orbit coupling, with a core electron taken out of one atom in a supercell of 96 atoms, and the valence electrons relaxed (ΔSCF). Our own script subtracts the reference crystal's result", "program": "VASP 6.6.1, with our DFT code and pydefect 0.10.1 for a charged supercell's images", "known_error": "In our tests on 16 lines of oxides with a gap, 11 shifts were 0.4 to 1.5 eV above the measured ones, by 1.1 on average, and the others, which were Ti's and those of the narrow-gap Bi₂O₂Se, were up to 0.8 below them."}, "notes": ["The hole leaves the supercell charged. The screening part includes a correction of +0.81 eV for its periodic images, with the electrons' permittivity of 2.8 to 2.9 that our DFT code gives in r²SCAN.", "Counted from the valence band's top, as the known error's measurements of such crystals are too, a shift tells as much of that top as of the atom's charge. Counted from the Fermi level, as most spectra are, the line would lie higher by up to that top's real distance from the conduction band. The top is r²SCAN's, whose error differs between kinds of state, so a small shift between two crystals with unlike tops may be the functional's.", "A positive shift is a higher binding energy than the reference's. The initial-state part is from the level's depth in the ground state, and the screening part is positive where the hole is screened less well than in the reference. Satellites, vibrations and surfaces are left out.", "The level's depth is from the crystal's own cell, and the screening part from two runs of the supercell with the same settings, with the hole and without. There the hole's atom is a species of its own, and the others may have softer PAW files.", "The reference was calculated at its measured structure.", "The remaining notes are on the crystal's structure and ground state.", "The gap in r²SCAN is typically 20 to 30% too narrow, by our tests."], "structure": {"cell": {"a": 5.054, "b": 3.089, "c": 5.813}, "sites": [["Li", "4c", 0.011, 0.25, 0.159], ["Li", "4c", 0.141, 0.25, 0.5799], ["O", "4c", 0.2541, 0.25, 0.9005]], "relaxed_in": "r²SCAN", "starting_structure": "a calculated one from the Materials Cloud three-dimensional crystals database, as copied in the data set Massive Atomic Diversity"}, "values": {"binding_energy_from_the_valence_band_top_eV": 528.11, "binding_energy_shift_eV": -1.89, "initial_state_part_eV": -4.24, "screening_part_eV": 2.35, "counted_from": "the valence band's top", "reference_counted_from": "the Fermi level"}, "ground_state": {"method": "r²SCAN", "program": "our DFT code", "energy_above_hull_meV_per_atom": 89, "magnetic_order": "none"}, "notes_on_the_results": {"notes": ["The remaining notes are on the crystal's structure and ground state.", "The crystal lies 89 meV per atom above another structure of this formula, a measured one (COD 4121514) in space group Fm-3m."]}, "run_times": {"this_property": ["Our DFT code, r²SCAN DFPT permittivity and Born charges with their ground state (12 atoms, 108 k-points, 108-point k-mesh for the density and further k-points of its own for the field's response): 3 s on 16 vCPUs (AMD EPYC).", "pydefect, image-charge correction: 1 s on 4 vCPUs (AMD EPYC).", "Its runs, timed or not, include those on its reference."]}}